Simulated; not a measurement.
{"series": "Adatoms on Cu(111) with Mn in a quarter of its top layer", "what_changes": "the adatom", "about": "These values are gathered from the members' own records, and the series may have further members that aren't given here. A pair of members is compared in the methods that have both. The methods disagree on it if two put it in opposite orders, each by more than any stated margin, and it's otherwise too close to tell if one is within that margin. Signs are counted likewise. A percentage is null where the mean size is within the margin. Agreement between methods doesn't show that they're right.", "quantities": [{"quantity": "barrier for hopping, in the easiest direction, in eV"}, {"quantity": "barrier for exchange with a surface atom, in eV", "methods_and_checks": ["Plane-wave PAW in the DFT code. Sites and paths were searched on a learned potential that was corrected to each member's first method, and were converged in every semilocal one, while any hybrid's values are single points. In an exchange the adatom takes a surface atom's place, and that atom becomes the adatom. On flat faces, mostly of metals, r²SCAN+rVV10's barriers have a median error of 26% against 87 measurements, which misses our mark of 20%. No strained, capped, alloyed or partly covered metal was among them."], "members": [{"member": "Co", "note": "Its own record lists a doubt.", "r²SCAN+rVV10": 0.954}, {"member": "Mo", "note": "Its own record lists a doubt.", "PBEsol": 1.4, "RPBE": 1.075}, {"member": "Ru", "note": "Its own record lists a doubt.", "r²SCAN+rVV10": 0.757}, {"member": "W", "note": "Its own record lists a doubt.", "PBEsol": 1.456, "RPBE": 1.099}]}, {"quantity": "adsorption energy, in eV", "methods_and_checks": ["Plane-wave PAW in the DFT code. Sites and paths were searched on a learned potential that was corrected to each member's first method, and were converged in every semilocal one, while any hybrid's values are single points. An adsorption energy is from the clean slab and the free atom, and is negative where the atom binds. Against 26 measured adsorption energies of metal atoms, nearly all on metals, r²SCAN+rVV10's median error is 26% (0.53 eV; always guessing the measured median gives 15%), and it binds too strongly in 21. That misses our mark of 10%."], "members": [{"member": "Co", "note": "Its own record lists a doubt.", "PBEsol": -3.758, "r²SCAN+rVV10": -3.33, "RPBE": -2.577}, {"member": "Cu", "PBEsol": -3.262, "r²SCAN+rVV10": -3.342, "RPBE": -2.427}, {"member": "Mo", "note": "Its own record lists a doubt.", "PBEsol": -4.297, "r²SCAN+rVV10": -2.77, "RPBE": -2.759}, {"member": "Ru", "note": "Its own record lists a doubt.", "PBEsol": -4.892, "r²SCAN+rVV10": -3.861, "RPBE": -3.325}, {"member": "W", "note": "Its own record lists a doubt.", "PBEsol": -5.386, "r²SCAN+rVV10": -3.789, "RPBE": -3.791}], "agreement": {"margin": 0.02, "all methods": {"on_each_member's_sign": {"agree": 5, "disagree": 0}, "on_each_pair's_order": {"agree": 6, "disagree": 3, "too_close_to_tell": 1}}, "r²SCAN+rVV10 against PBEsol": {"on_each_member's_sign": {"agree": 5, "disagree": 0}, "on_each_pair's_order": {"agree": 6, "disagree": 3, "too_close_to_tell": 1}, "mean_difference": 0.901, "mean_absolute_difference_as_percent_of_the_mean_size": 21.6, "mean_absolute_difference_in_changes_between_members_as_percent_of_their_mean_size": 82.7}, "RPBE against PBEsol": {"on_each_member's_sign": {"agree": 5, "disagree": 0}, "on_each_pair's_order": {"agree": 10, "disagree": 0}, "mean_difference": 1.34, "mean_absolute_difference_as_percent_of_the_mean_size": 31.1, "mean_absolute_difference_in_changes_between_members_as_percent_of_their_mean_size": 35.4}}}]}